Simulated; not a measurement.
{"formula": "InAlSe2", "space_group": "P-1", "property": "band gap under pressure", "method": {"name": "r²SCAN+rVV10, from cells of slightly less and more volume with the shape and atoms relaxed, at 0 K", "program": "dft", "known_error": "In our tests of r²SCAN on nine mostly stiff crystals without moments, the gap's dE/d ln V was on average 1.0 eV from the measured one and its dE/dP 7 meV per GPa, though a soft crystal's error per GPa can be many times that."}, "caution": "Some of these results are doubtful; see the notes after them.", "values": {"gap_slope_with_pressure_meV_per_GPa": null, "gap_slope_with_log_volume_eV": null, "least_direct_gap_slope_with_log_volume_eV": 4.9, "hydrostatic_bulk_modulus_GPa": 19.8}, "structure": {"cell": {"a": 6.158, "b": 6.361, "c": 6.974, "alpha": 104.51, "beta": 102.56, "gamma": 118.33}, "sites": [["In", "2i", 0.2138, 0.1931, 0.4006], ["Al", "2i", 0.2534, 0.5153, 0.0002], ["Se", "2i", 0.1461, 0.6483, 0.2987], ["Se", "2i", 0.3254, 0.1712, 0.9962]], "relaxed_in": "r²SCAN+rVV10", "starting_structure": "a calculated one from the Alexandria database"}, "ground_state": {"method": "r²SCAN+rVV10", "program": "dft", "energy_above_hull_meV_per_atom": 62, "band_gap_eV": 0.83, "magnetic_order": "none"}, "notes_on_the_results": {"notes": ["With 2% less and more volume (steps of 0.02 in ln V), and the shape and atoms relaxed, the pressure changes by +0.43 and −0.37 GPa, which is a bulk modulus of 19.8 GPa. Each 1% of volume changes a by 0.08%, b by 0.33% and c by 0.50%, and the angles too.", "The r²SCAN+rVV10 gap changes by −70 meV when squeezed and by +79 meV when stretched. Those make no single slope. The squeezed side alone gives a dE/d ln V of 3.49 eV and the stretched side 3.97, and neither counts as a result.", "The least direct gap changes by −95 meV when squeezed and by +101 meV when stretched, so its dE/d ln V is 4.90 eV and its dE/dP is −247.1 meV per GPa.", "Its elastic constants didn't settle whether the structure is mechanically stable, and these results are for it with its symmetry kept.", "The remaining notes are on the crystal's structure and ground state.", "The crystal lies 62 meV per atom above another structure of this formula, one from OQMD in space group I4/mcm.", "At its size, the gap in r²SCAN+rVV10 is typically 20 to 40% too narrow, by our tests, and can be under half the real one."]}, "run_times": {"this_property": ["r²SCAN+rVV10 relaxation in a fixed cell, 9 runs (8 atoms, 6×6×6 k-mesh): from 11 s (1 step) to 40 s (7 steps) on 16 vCPUs (AMD EPYC), summing to 3.6 min.", "r²SCAN+rVV10 single point with band energies, 3 runs (8 atoms): from 7 s (5×5×5 k-mesh, bands at 107 k-points) to 8 s (120 k-points, bands at 97 k-points) on 16 vCPUs (AMD EPYC), summing to 23 s.", "Together these used 63 vCPU-minutes."]}}